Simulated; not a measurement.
{"formula": "FeCoPd4", "space_group": "C2/m", "property": "electric field gradients and quadrupole couplings", "method": {"name": "r²SCAN", "program": "our DFT code", "known_error": "In our tests on 74 crystals, none a known magnet or with a U, 83 quadrupole couplings lay typically 10% from the measured ones, but small ones can be far off, and in four salts with nearly degenerate d orbitals Fe's Mössbauer splittings were mostly 1.6 to 3 times too large."}, "notes": ["The gradients are for atoms at rest. Vzz is the tensor's principal value of largest size. A coupling is the size of eQVzz/h, for the isotope's tabulated quadrupole moment Q (Stone, IAEA, INDC(NDS)-0833, 2021). A site's number counts its element's sites in the structure's order.", "The gradients are those of the magnetic state, whose order, uneven filling of the orbitals or slight distortion can give a site a gradient or an asymmetry that the structure's symmetry forbids. Where it makes a site's atoms differ, the largest is given. An NQR line leaves out the hyperfine field of that order, which would split it.", "The remaining notes are on the crystal's structure and ground state.", "r²SCAN puts the magnetic metals Cr, Fe and Co too low in energy beside many of their compounds, so one that has been made can seem unstable, most of all where that element is among its competing phases.", "r²SCAN can give a metal moments that are too large, or that the real one lacks, and can choose the wrong order."], "caution": "Some of these results are doubtful; see the notes after them.", "structure": {"cell": {"a": 4.6, "b": 8.316, "c": 4.592, "beta": 107.07}, "sites": [["Fe", "2a", 0, 0, 0], ["Co", "2d", 0, 0.5, 0.5], ["Pd", "4g", 0, 0.339, 0], ["Pd", "4h", 0, 0.1608, 0.5]], "relaxed_in": "r²SCAN", "starting_structure": "a calculated one from the Alexandria database"}, "values": {"sites": {"Fe": {"Vzz_1e21_V_per_m2": -1.84, "asymmetry": 0.53}, "Co": {"Vzz_1e21_V_per_m2": -4.43, "asymmetry": 0.02, "Vzz_axis": "at 43° to its shortest bond (to Pd)", "isotope": "59Co", "quadrupole_coupling_size_MHz": 45.0, "highest_NQR_line_MHz": 9.64}, "Pd1": {"Vzz_1e21_V_per_m2": 3.03, "asymmetry": 0.28, "isotope": "105Pd", "quadrupole_coupling_size_MHz": 48.3, "highest_NQR_line_MHz": 14.3}, "Pd2": {"Vzz_1e21_V_per_m2": 2.23, "asymmetry": 0.29, "isotope": "105Pd", "quadrupole_coupling_size_MHz": 35.7, "highest_NQR_line_MHz": 10.5}}}, "ground_state": {"method": "r²SCAN", "program": "our DFT code", "energy_above_hull_meV_per_atom": 32, "magnetic_order": "ferromagnetic"}, "notes_on_the_results": {"notes": ["By Löwdin's projections, Co's d orbitals hold 7.58 electrons, and dxy + dx²−y² − (dxz + dyz)/2 − dz² is −0.11, with z along the axis of Vzz. These counts move charge from anions to cations, so they compare only between sites with like neighbours, and to about 0.03 electron. A positive imbalance makes Vzz more positive, but uneven p orbitals, which aren't counted, often outweigh it.", "The gradient at Pd1 and Pd2 is what is left of large parts that cancel. In our repeats of gradients over 0.3 × 10²¹ V/m² that passed our other checks, our DFT code's and VASP's sizes differed by over a quarter at 3 of 36 sites of Pd and 12 of 55 of Pt.", "At Fe, Pd1 and Pd2, a coarser mesh of k-points may change the gradient by up to a quarter, or by 0.04 × 10²¹ V/m² where it is small."]}, "run_times": {"this_property": ["Our DFT code, r²SCAN single point with electric field gradients, 2 runs (6 atoms, spin-polarised): 1.8 min (2,304 k-points) and 3.7 min (4,500 k-points) on 16 vCPUs.", "Our DFT code, r²SCAN single point (6 atoms, 972 k-points, spin-polarised): 50 s on 16 vCPUs (AMD EPYC).", "Together these used 1.7 vCPU-hours."]}}